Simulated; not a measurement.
{"formula": "NiPS3", "space_group": "C2/m", "property": "magnetic ordering temperature, exchange couplings and magnons", "method": {"name": "r²SCAN linear response, with a classical Monte Carlo", "program": "The DFT code and UppASD 6.0.2"}, "notes": ["The spins are turned slightly, with all the electrons free to relax, and the energy is mapped on E = −Σ J e·e over pairs of unit vectors, so a positive J favours parallel spins.", "The magnons are from linear spin-wave theory without anisotropy.", "The Curie–Weiss temperature is much rougher than an ordering temperature, and can have the wrong sign where couplings compete.", "A coupling's neighbours are the number of such pairs that an atom of its first site has, on average.", "With the same couplings, quantum spins S would have mean-field and Curie–Weiss temperatures (S + 1)/S times as large as these classical ones.", "An element's sites are numbered as they come in the structure.", "The remaining notes are on the crystal's structure and ground state.", "Without a U, the gap in r²SCAN+rVV10 of a compound with moments on an open d shell can be several times too narrow.", "r²SCAN+rVV10 can choose the wrong magnetic order, or give one to a crystal that really has none."], "caution": "Some of these results are doubtful; see the notes after them.", "values": {"neel_temperature_K": 120, "mean_field_temperature_K": 219, "curie_weiss_temperature_K": -152, "model_keeps_the_order": true, "magnon_bandwidth_meV": 68, "fastest_magnon_speed_km_per_s": 40, "slowest_magnon_speed_km_per_s": 7.2, "mean_spins_with_what_they_induce_μB": {"Ni": 1.9}, "chief_couplings": [{"pair": "Ni–Ni", "distance_Å": 3.35, "neighbours": 3, "spins": "33% opposed", "J_meV": 4.5}, {"pair": "Ni–Ni", "distance_Å": 5.81, "neighbours": 6, "spins": "67% opposed", "J_meV": 0.8}, {"pair": "Ni–Ni", "distance_Å": 6.7, "neighbours": 3, "spins": "opposed", "J_meV": -17.3}, {"pair": "Ni–Ni", "distance_Å": 7.43, "neighbours": 4, "spins": "half opposed", "J_meV": -0.8}, {"pair": "Ni–Ni", "distance_Å": 8.15, "neighbours": 2, "spins": "opposed", "J_meV": -0.23}, {"pair": "Ni–Ni", "distance_Å": 8.15, "neighbours": 6, "spins": "67% opposed", "J_meV": -0.14}, {"pair": "Ni–Ni", "distance_Å": 10.05, "neighbours": 6, "spins": "67% opposed", "J_meV": -0.42}]}, "measured": ["Measured: Curie-Weiss temperature -712 K.", "Measured: Néel temperature 155 K (31P NMR).", "Measured: Néel temperature 160 K.", "Measured: Néel temperature 155 K (monoclinic, bulk, approximate)."], "structure": {"cell": {"a": 5.806, "b": 10.053, "c": 6.628, "beta": 106.89}, "sites": [["Ni", "4g", 0, 0.1666, 0], ["P", "4i", 0.4423, 0, 0.8295], ["S", "4i", 0.2385, 0, 0.241], ["S", "8j", 0.2516, 0.3288, 0.2403]], "relaxed_in": "r²SCAN+rVV10", "starting_structure": "a calculated one from the Materials Project"}, "ground_state": {"method": "r²SCAN+rVV10", "program": "dft", "energy_above_hull_meV_per_atom": 0, "magnetic_order": "antiferromagnetic"}, "notes_on_the_results": {"notes": ["In this calculation it is an insulator. The moment on S2 (0.12 μB) counts as induced, and not as a spin. Induced moments are by Hirshfeld's partitioning.", "All of one atom's couplings add up to: Ni +56.6 meV. In such a sum each counts as positive where it favours this order. The model fades them out between 7 and 14 Å, and each sum is of the faded ones, though the chief couplings are given whole. In the model, parallel spins lie 48 meV per spin above this order, with the structure held.", "In the model this order is stable against every small turn, so no spiral, canting or other order lies lower.", "In one direction its order has next to no stiffness, since its layers or chains are hardly coupled or since couplings cancel, and a lone layer or chain of such spins never quite orders. So the Monte Carlo's figure is only an estimate: the temperature at which the order spreads across the finite sample that was simulated, or across one of its layers. Whether and where the real crystal orders would depend on its anisotropy and on quantum fluctuations, which are left out.", "The response is on a k-mesh of 48 points, with a smearing of 0.05 eV.", "For Cr, Mn, Fe and Ni, r²SCAN's couplings are usually too strong (judging by Alaei et al., arXiv:2504.15764). Classical spins order too low, which partly hides that in the temperature."]}, "run_times": {"this_property": ["r²SCAN single point (20 atoms, 48 k-points, spin-polarised, light settings): 9 s on 16 vCPUs (AMD EPYC).", "r²SCAN single point with exchange couplings (20 atoms, 48 k-points, spin-polarised): 3.0 min on 16 vCPUs (Intel Xeon).", "UppASD, classical Heisenberg Monte Carlo temperature scan with the model's ground state and spin waves (4 spins and 238 couplings per cell, supercells of some thousands of spins): 4.6 min on 2 vCPUs (AMD EPYC).", "Together these used 59 vCPU-minutes."]}}